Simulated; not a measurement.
{"formula": "BiNb4Se8", "space_group": "Imm2", "property": "orbital make-up of the electronic states", "method": {"name": "r²SCAN, with Löwdin's projections of the states", "program": "our DFT code", "known_error": "In our tests on 61 crystals, our DFT code and VASP agreed within 0.05 eV on a centre and 1 point on a share nine times in ten, but another choice of orbitals often changes a share by 10 to 60% of itself, and typically moves a centre by 0.1 eV, or by 0.3 for an early metal's d and 0.7 for a metal's p."}, "notes": ["Our DFT code projects the states on free atoms' orbitals, made orthogonal by Löwdin's method, and our own script averages over energy, so counts and shares are approximate.", "A shell's centre is the mean energy of the middle 80% of its filled states, over all its element's atoms, and its marks are the means around their 10% and 90% points. Its count includes its share of the bonds, so a formally empty shell has one too.", "Energies are from the Fermi level, and states are counted down to −17 eV. A shell may have gaps between its marks, so its centre is a mean and needn't be a level. Weight in a distant band can pull a mark far out, and the centre too.", "Densities of states are of both spins, and are converged to about 5%, except beside narrow peaks and in dips. Those at the Fermi level are averaged over about 0.1 eV, so beside a steep edge they take in its tail.", "The rest of the states lies in shells that aren't named, such as most elements' outer s, or in no orbital, as between the atoms. Most metals' empty p shells aren't projected on, so their neighbours' counts and shares take in part of that weight.", "These states are calculated without spin–orbit coupling, which would split Bi 6p and Se 4p."], "caution": "The crystal's structure or ground state is in some doubt; see the notes after the results.", "structure": {"cell": {"a": 7.449, "b": 7.876, "c": 10.645}, "sites": [["Bi", "2a", 0, 0, 0], ["Nb", "4c", 0.1909, 0, 0.4281], ["Nb", "4d", 0, 0.2159, 0.6248], ["Se", "4c", 0.2499, 0, 0.6652], ["Se", "4c", 0.2759, 0, 0.1645], ["Se", "4d", 0, 0.2653, 0.3913], ["Se", "4d", 0, 0.3073, 0.8801]], "relaxed_in": "r²SCAN", "starting_structure": "a calculated one from the Alexandria database"}, "values": {"filled_shells": {"Bi 6s": {"electrons_per_atom": 1.9, "centre_eV": -11.11, "lower_mark_eV": -14.6, "upper_mark_eV": -4.4}, "Bi 6p": {"electrons_per_atom": 2.4, "centre_eV": null, "lower_mark_eV": null, "upper_mark_eV": -1.3}, "Nb 4d": {"electrons_per_atom": 4.1, "centre_eV": -2.65, "lower_mark_eV": null, "upper_mark_eV": -0.5}, "Se 4p": {"electrons_per_atom": 4.4, "centre_eV": -3.46, "lower_mark_eV": -5.3, "upper_mark_eV": -1.7}}, "states_at_the_fermi_level_per_eV_per_atom": 0.38, "mean_states_per_eV_per_atom_in_ranges_from_the_fermi_level": {"−1.5 to 0 eV": 0.45, "−0.3 to 0 eV": 0.3, "0 to 0.3 eV": 0.31, "0 to 1.5 eV": 0.32}, "shares_at_the_fermi_level_percent": {"Nb 4d": 66, "Se 4p": 23, "Bi 6p": 4, "Bi 6s": 2, "the rest": 5}, "states_at_the_fermi_level_per_eV_per_atom_of_its_element": {"Bi 6s": 0.11, "Bi 6p": 0.21, "Nb 4d": 0.81, "Se 4p": 0.14}}, "ground_state": {"method": "r²SCAN", "program": "our DFT code", "energy_above_hull_meV_per_atom": 98, "magnetic_order": "ferromagnetic"}, "notes_on_the_results": {"notes": ["Part of Bi 6p lies far down, among the s bands, which pull its lower mark down to −11.4 eV, and can pull its centre too, which comes out at −4.40 eV, so neither is given as a value.", "Part of Nb 4d lies far down, among the s bands, which pull its lower mark down to −7.5 eV, so that isn't given as a value.", "Within 1.5 eV of the Fermi level the density of states, per eV and atom and averaged over about 0.1 eV, is highest (0.95) at −0.60 eV. It stays above half of that from −0.83 to −0.38 eV. Unaveraged, it is under 0.002, as in a gap or a very light band, from about +0.82 to +1.27 eV.", "The remaining notes are on the crystal's structure and ground state.", "The crystal's relaxation began in space group F-43m with 13 atoms in the primitive cell, and didn't keep that symmetry.", "DFT often gives a metal weak moments that the real one lacks, so this one's may not be real."]}, "run_times": {"this_property": ["Our DFT code, r²SCAN single point with density of states (13 atoms, 6×6×6 k-mesh, 11×11×11 k-mesh for the density of states, spin-polarised): 2.6 min on 16 vCPUs (AMD EPYC)."]}}